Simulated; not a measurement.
{"formula": "Ba3Rh2O9", "space_group": "R-3c", "property": "band gap and magnetic moments under pressure", "method": {"name": "r²SCAN, from cells of slightly less and more volume with the shape and atoms relaxed, at 0 K", "program": "dft", "known_error": "In our tests of r²SCAN on nine mostly stiff crystals without moments, the gap's dE/d ln V was on average 1.0 eV from the measured one and its dE/dP 7 meV per GPa, though a soft crystal's error per GPa can be many times that, and those tests say nothing of a magnet's slopes."}, "notes": ["The remaining notes are on the crystal's structure and ground state.", "r²SCAN can choose the wrong magnetic order, or give one to a crystal that really has none."], "caution": "The crystal's structure or ground state is in some doubt; see the notes after the results.", "structure": {"cell": {"a": 10.002, "c": 13.884}, "sites": [["Ba", "18e", 0.3337, 0, 0.25], ["Rh", "12c", 0, 0, 0.1494], ["O", "18e", 0.851, 0, 0.25], ["O", "36f", 0.0007, 0.1625, 0.4132]], "relaxed_in": "r²SCAN", "starting_structure": "a calculated one from the Alexandria database"}, "values": {"gap_slope_with_pressure_meV_per_GPa": -13.8, "gap_slope_with_log_volume_eV": 1.08, "least_direct_gap_slope_with_log_volume_eV": 1.2, "log_moment_slope_with_log_volume": 0.36, "hydrostatic_bulk_modulus_GPa": 78.8}, "ground_state": {"method": "r²SCAN", "program": "dft", "energy_above_hull_meV_per_atom": 0, "band_gap_eV": 1.06, "magnetic_order": "antiferromagnetic"}, "notes_on_the_results": {"notes": ["With 2% less and more volume (steps of 0.02 in ln V), and the shape and atoms relaxed, in the same magnetic order, the pressure changes by +1.68 and −1.47 GPa, which is a bulk modulus of 78.8 GPa. Each 1% of volume changes a by 0.26% and c by 0.48%.", "The r²SCAN gap changes by −22 meV when squeezed and by +21 meV when stretched, so dE/d ln V is 1.08 eV and dE/dP is −13.8 meV per GPa.", "The least direct gap changes by −24 meV when squeezed and by +24 meV when stretched, so its dE/d ln V is 1.20 eV and its dE/dP is −15.2 meV per GPa.", "The integral of the spin density's size, which is 0.39 μB per atom, changes by −0.73% when squeezed and by +0.69% when stretched, so d ln m/d ln V is 0.36.", "The remaining notes are on the crystal's structure and ground state.", "Without a U, the gap in r²SCAN of a compound with moments on an open d shell can be several times too narrow.", "The ground state leaves out spin–orbit coupling, which is strong on Rh, and can change or remove the moments, and with them the order and any gap."]}, "run_times": {"this_property": ["r²SCAN relaxation in a fixed cell, 7 runs (28 atoms, 108 k-points, spin-polarised): from 25 s (1 step) to 78 s (5 steps) on 16 vCPUs (AMD EPYC), summing to 5.7 min.", "r²SCAN single point with band energies, 3 runs (28 atoms, 108 k-points, bands at 25 k-points, spin-polarised): 37 to 39 s each on 16 vCPUs (AMD EPYC), summing to 1.9 min.", "Together these used 2.0 vCPU-hours."]}}